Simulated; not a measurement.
{"formula": "LaPtGe3", "space_group": "I4mm", "property": "Bader charges", "method": {"name": "r²SCAN, with Bader's analysis of the density", "program": "our DFT code", "known_error": "In our tests on over 100 crystals, our DFT code's and VASP's mean charges of an element differed by 0.01 e in the median, and by about 0.3 e at most, in perchlorates, where our DFT code's match a calculation with all the electrons."}, "notes": ["Sites are numbered by element in the order of the structure's list, and are given only where an element's atoms differ by 0.05 e or more.", "A Bader charge is not an oxidation state: in a salt it's usually smaller, and in an alloy it also counts how the atoms share the space.", "Our own script averages the atoms' charges, and gives any maximum of the density on a bond between two like atoms of a non-metal or metalloid to those atoms.", "Electrons between the atoms, as in an electride, count as an atom's unless the density has a maximum there.", "The values leave out spin–orbit coupling."], "structure": {"cell": {"a": 4.541, "c": 9.847}, "sites": [["La", "2a", 0, 0, 0], ["Pt", "2a", 0, 0, 0.3454], ["Ge", "2a", 0, 0, 0.5958], ["Ge", "4b", 0, 0.5, 0.2387]], "relaxed_in": "r²SCAN", "starting_structure": "a calculated one from the Alexandria database"}, "values": {"mean_charges_e": {"La": 1.62, "Pt": -1.23, "Ge": -0.13}, "charges_of_unlike_sites_e": {"Ge1": -0.31, "Ge2": -0.04}, "mean_basin_volumes_Å3": {"La": 22.0, "Pt": 23.6, "Ge": 18.6}}, "ground_state": {"method": "r²SCAN", "program": "our DFT code", "energy_above_hull_meV_per_atom": 11, "magnetic_order": "none"}, "run_times": {"this_property": ["Our DFT code, r²SCAN single point with Bader charges (5 atoms, 864 k-points): 20 s on 4 vCPUs (AMD EPYC)."]}}